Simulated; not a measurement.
{"formula": "AgHgSe", "space_group": "C2/m", "property": "band gap", "method": {"name": "HSE06, without phonons or spin–orbit coupling, but for the values that name the coupling", "program": "dft", "known_error": "In our tests on 80 compounds of Cu or Ag, HSE06 missed the measured gap by 0.35 eV on average, and was usually too narrow."}, "notes": ["HSE06's band edges were sought on its k-mesh, at points where the ground state's bands lie at or near their edges, and where its own levels pointed to a narrower gap. So a place that symmetry doesn't fix is usually taken from those bands, and is only rough.", "The change that spin–orbit coupling makes to the gap is from HSE06 made self-consistent with it.", "Coordinates of k are in the reciprocal axes of the conventional cell."], "values": {"band_gap_eV": 1.17, "gap_type": "indirect", "valence_top_at": "near k = (0, 0.28, 0.5)", "conduction_bottom_at": "zone-boundary point k = (1, 0, −0.5)", "least_direct_gap_eV": 1.69, "least_direct_gap_at": "near k = (0.03, 0, 0.19)", "band_gap_with_spin_orbit_eV": 1.13, "least_direct_gap_with_spin_orbit_eV": 1.66}, "structure": {"cell": {"a": 6.148, "b": 5.967, "c": 8.257, "beta": 103.69}, "sites": [["Ag", "4e", 0.25, 0.25, 0], ["Hg", "4i", 0.1401, 0, 0.4035], ["Se", "4i", 0.4429, 0, 0.2373]], "relaxed_in": "r²SCAN+rVV10", "starting_structure": "a calculated one from the Alexandria database"}, "ground_state": {"method": "r²SCAN+rVV10", "program": "dft", "energy_above_hull_meV_per_atom": 38, "band_gap_eV": 0.75, "band_gap_with_spin_orbit_eV": 0.74, "magnetic_order": "none"}, "run_times": {"this_property": ["HSE06 single point with band energies, 2 runs (6 atoms): 12 s (30 k-points, bands at 3 k-points) and 25 s (128 k-points, bands at 6 k-points) on 16 vCPUs (AMD EPYC).", "HSE06 single point (6 atoms, 128 k-points): 16 s on 16 vCPUs (AMD EPYC).", "HSE06+SOC single point with band energies (6 atoms, 30 k-points, bands at 3 k-points): 71 s on 16 vCPUs (Intel Xeon).", "Together these used 33 vCPU-minutes."]}}